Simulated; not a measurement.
{"formula": "Li4SBr2", "space_group": "P4_122", "property": "spin–orbit splittings at the band edges", "method": {"name": "r²SCAN with spin–orbit coupling", "program": "dft", "known_error": "In our tests on 11 semiconductors with no atom heavier than tellurium, r²SCAN's split-off energies were typically 5% under the measured ones (in Carrier and Wei, arXiv:cond-mat/0403409), while its gaps are usually too narrow, and its spin splittings have had only one test against measurement (Sakano et al., arXiv:1205.3005)."}, "notes": ["The bands, and so the gap, were made self-consistent with spin–orbit coupling, with no atom moved.", "The remaining notes are on the crystal's structure and ground state.", "The gap in r²SCAN is typically 20 to 30% too narrow, by our tests."], "caution": "Some of these results are doubtful; see the notes after them.", "values": {"r²SCAN_gap_without_the_coupling_eV": 3.67, "r²SCAN_gap_with_the_coupling_eV": 3.66, "valence_top_at": "Γ", "conduction_bottom_at": "Γ", "valence_spin_splitting_meV": 0, "valence_spin_splitting_coefficient_α_eV_Å": "under 0.05", "conduction_spin_splitting_meV": 0, "conduction_spin_splitting_coefficient_α_eV_Å": "under 0.05"}, "structure": {"cell": {"a": 7.573, "c": 10.623}, "sites": [["Li", "8d", 0.0331, 0.2228, 0.2791], ["Li", "8d", 0.2246, 0.4617, 0.4961], ["S", "4a", 0, 0.7486, 0], ["Br", "4b", 0.5, 0.743, 0], ["Br", "4c", 0.7535, 0.7535, 0.375]], "relaxed_in": "r²SCAN", "starting_structure": "a calculated one from the Alexandria database"}, "ground_state": {"method": "r²SCAN", "program": "dft", "energy_above_hull_meV_per_atom": 57, "magnetic_order": "none"}, "notes_on_the_results": {"notes": ["Without the coupling, the valence edge at Γ has three levels within 197 meV. With it, the second pair of levels there lies 162 meV lower than the first, and the third 251 meV lower. The closest fit to one threefold level has a split-off energy of 112 meV. That doesn't count as a value, since without the coupling another level lies only 81 meV beyond them, and may be among those pairs.", "Without the coupling, the conduction edge isn't a threefold level that lies clear of the other bands, so it gets no split-off energy.", "Spins at the valence edge: the band's two branches lie within 1 meV of each other. Near Γ they have no splitting that is linear in k, or one with a coefficient under 0.05 eV Å. The fit gives about 0.029, which is too small to be resolved here.", "Spins at the conduction edge: the band's two branches lie within 1 meV of each other. Near Γ they have no splitting that is linear in k, or one with a coefficient under 0.05 eV Å."]}, "run_times": {"this_property": ["r²SCAN+SOC single point with band energies (28 atoms, 3×3×3 k-mesh, with a search for the band edges over many further k-points): 97 s on 16 vCPUs (Intel Xeon)."]}}